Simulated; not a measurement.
{"formula": "LiSr2NH2", "space_group": "Pnma", "property": "refractive index and optical absorption", "method": {"name": "r²SCAN by independent particles, moved to HSE06's gap, without excitons, local fields, phonons or spin–orbit coupling", "program": "dft", "known_error": "In our tests on 54 crystals with direct gaps over 1.2 eV, it missed the refractive index measured below the gap by 3% on average, while Abbe numbers were about a quarter too high, and absorption near the edge was often only half the measured."}, "notes": ["The onsets share the error of HSE06's gap. In our tests on 150 semiconductors to which it gave 1 to 4 eV, HSE06 missed the measured gap by 0.3 eV on average, and was up to about 1 eV too narrow in ionic ones.", "The remaining notes are on the crystal's structure and ground state.", "The gap in r²SCAN is typically 20 to 30% too narrow, by our tests."], "structure": {"cell": {"a": 7.23, "b": 3.797, "c": 14.646}, "sites": [["Li", "4c", 0.1199, 0.25, 0.2264], ["Sr", "4c", 0.1181, 0.25, 0.916], ["Sr", "4c", 0.1403, 0.25, 0.6043], ["N", "4c", 0.1278, 0.25, 0.0951], ["H", "4c", 0.1149, 0.25, 0.4308], ["H", "4c", 0.3575, 0.25, 0.7722]], "relaxed_in": "r²SCAN", "starting_structure": "a calculated one from the Materials Project"}, "values": {"refractive_index_at_long_wavelengths": 2.12, "electronic_permittivity": 4.51, "refractive_index_at_589_nm": 2.34, "refractive_index_at_589_nm_by_polarisation": {"along a": 2.4, "along b": 2.26, "along c": 2.36}, "birefringence_at_long_wavelengths": 0.082, "birefringence_at_589_nm": 0.139, "abbe_number": null, "onset_of_direct_absorption_at_1_per_μm_eV": 2.56, "onset_above_band_gap_eV": 0.19, "onset_of_direct_absorption_at_10_per_μm_eV": 2.8, "direct_absorption_at_589_nm_per_μm": 0, "efficiency_of_an_ideal_solar_cell_0.5_μm_thick_by_direct_absorption_percent": 10.7}, "ground_state": {"method": "r²SCAN", "program": "dft", "energy_above_hull_meV_per_atom": 46, "magnetic_order": "none"}, "notes_on_the_results": {"notes": ["Every transition is moved up by 0.62 eV, which makes the least direct gap 2.47 eV, as in HSE06. The band gap in HSE06 is 2.37 eV, and without phonons nothing is absorbed between the two.", "The transition across r²SCAN's least direct gap, at Γ, is forbidden or nearly so: its Kane energy 2|p|²/m is under 0.01 eV. The first transition at that point whose mean Kane energy is 1 eV or more lies 2.21 eV higher.", "The polarisations' onsets lie close together: their spread, from where one reaches 1 per μm to where all do, is 0.03 eV.", "Up to 9 eV, the mean ε₂, smoothed, has peaks of 5.3 at 3.4 eV, 4.6 at 5.3 eV and 4.3 at 6.7 eV.", "The mean index rises by 0.3810 from 656 to 486 nm, for an Abbe number of 3.5, which doesn't count, since the crystal absorbs at or near those wavelengths.", "Sunlight (AM1.5G) offers 7.9 mA/cm² above the band gap of 2.37 eV, of which a film 500 nm thick on a mirror, with no reflection at its front, absorbs 5.6 by direct transitions. With only the radiative loss of a perfect absorber with that gap, a film's efficiency would be 10.7%."]}, "run_times": {"this_property": ["HSE06 single point with band energies (24 atoms, 24 k-points, bands at 7 k-points): 32 s on 16 vCPUs (AMD EPYC).", "r²SCAN single point with independent-particle optics, 2 runs (24 atoms, 40 k-points): 33 s (1 k-point for the optics, 77 empty bands) and 9.8 min (122 empty bands) on 4 vCPUs (AMD EPYC).", "Together these used 50 vCPU-minutes."]}}